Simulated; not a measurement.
{"series": "the step X–H → bare X + H on a nearby anion (X is the site's own atom), at the dangling bonds in a stack of Si₃N₄ on Si(001)", "what_changes": "the site", "about": "These values are gathered from the members' own records, and the series may have further members that aren't given here. A pair of members is compared in the methods that have both. The methods disagree on it if two put it in opposite orders, each by more than any stated margin, and it's otherwise too close to tell if one is within that margin. Signs are counted likewise. A percentage is null where the mean size is within the margin. Agreement between methods doesn't show that they're right.", "quantities": [{"quantity": "the barrier from the start, in eV", "methods_and_checks": ["Plane-wave PAW DFT, with waves that fade out about a cutoff of 510 eV and end at 561, the one k-point (¼, ¼, ¼) and 0.01 eV of Gaussian smearing. A learned potential proposed each route, and r²SCAN and HSE06 each relaxed its ends and its elastic band, unless a member's note says otherwise. The other hybrids are single points on HSE06's path, and the other functionals on r²SCAN's. Each member has its own lowest route, so the partner atoms can differ, as well as what the series changes. A route has a start and an end. Each is this route's own local minimum, with the reactants or the products side by side, and their lowest form can lie well under it. Against 10 measured activation energies of H₂'s reaction with dangling bonds and of the H's loss, with zero-point terms, HSE06 was 0.35 eV off on average (16% of their size). That missed our marks, but beat predicting no change between like cases. The others' mean misses were: HISS 0.36 eV (17%), r²SCAN 0.39 eV (18%). At the Si and Ge of a channel, its barriers counted from H₂ in the gas were on average 0.33 eV too low (21%), and its energies to free an H atom 0.48 eV too high (18%). Some of the measured barriers count from H₂ dissolved in the oxide, which could move that first error by 0.1 eV (6%) either way. Those are all in Si, SiGe, SiC or SiO₂, and no other material's, passivant's or step's energy was checked."], "members": [{"member": "a dangling bond on N, backed by two Si, at H134, 1.6 Å into the amorphous Si₃N₄ from interface 1, Si(001) under Si₃N₄", "HSE06": 1.45, "HISS": 1.67, "r²SCAN": 1.36, "RPBE": 1.17}, {"member": "a dangling bond on N, backed by two Si, at H144, 3.0 Å into the amorphous Si₃N₄ from interface 1, Si(001) under Si₃N₄", "HSE06": 1.99, "HISS": 2.15, "r²SCAN": 1.95, "RPBE": 1.85}], "agreement": {"margin": 0.05, "all methods": {"on_each_member's_sign": {"agree": 2, "disagree": 0}, "on_each_pair's_order": {"agree": 1, "disagree": 0}}, "HISS against HSE06": {"on_each_member's_sign": {"agree": 2, "disagree": 0}, "on_each_pair's_order": {"agree": 1, "disagree": 0}, "mean_difference": 0.19, "mean_absolute_difference_as_percent_of_the_mean_size": 11.0, "mean_absolute_difference_in_changes_between_members_as_percent_of_their_mean_size": 11.1}, "r²SCAN against HSE06": {"on_each_member's_sign": {"agree": 2, "disagree": 0}, "on_each_pair's_order": {"agree": 1, "disagree": 0}, "mean_difference": -0.065, "mean_absolute_difference_as_percent_of_the_mean_size": 3.8, "mean_absolute_difference_in_changes_between_members_as_percent_of_their_mean_size": 9.3}, "RPBE against HSE06": {"on_each_member's_sign": {"agree": 2, "disagree": 0}, "on_each_pair's_order": {"agree": 1, "disagree": 0}, "mean_difference": -0.21, "mean_absolute_difference_as_percent_of_the_mean_size": 12.2, "mean_absolute_difference_in_changes_between_members_as_percent_of_their_mean_size": 25.9}}}, {"quantity": "the reverse barrier, in eV", "methods_and_checks": ["Plane-wave PAW DFT, with waves that fade out about a cutoff of 510 eV and end at 561, the one k-point (¼, ¼, ¼) and 0.01 eV of Gaussian smearing. A learned potential proposed each route, and r²SCAN and HSE06 each relaxed its ends and its elastic band, unless a member's note says otherwise. The other hybrids are single points on HSE06's path, and the other functionals on r²SCAN's. Each member has its own lowest route, so the partner atoms can differ, as well as what the series changes. A route has a start and an end. Each is this route's own local minimum, with the reactants or the products side by side, and their lowest form can lie well under it. Against 10 measured activation energies of H₂'s reaction with dangling bonds and of the H's loss, with zero-point terms, HSE06 was 0.35 eV off on average (16% of their size). That missed our marks, but beat predicting no change between like cases. The others' mean misses were: HISS 0.36 eV (17%), r²SCAN 0.39 eV (18%). At the Si and Ge of a channel, its barriers counted from H₂ in the gas were on average 0.33 eV too low (21%), and its energies to free an H atom 0.48 eV too high (18%). Some of the measured barriers count from H₂ dissolved in the oxide, which could move that first error by 0.1 eV (6%) either way. Those are all in Si, SiGe, SiC or SiO₂, and no other material's, passivant's or step's energy was checked."], "members": [{"member": "a dangling bond on N, backed by two Si, at H134, 1.6 Å into the amorphous Si₃N₄ from interface 1, Si(001) under Si₃N₄", "HSE06": 0.32, "HISS": 0.43, "r²SCAN": 0.27, "RPBE": 0.21}, {"member": "a dangling bond on N, backed by two Si, at H144, 3.0 Å into the amorphous Si₃N₄ from interface 1, Si(001) under Si₃N₄", "HSE06": 1.1, "HISS": 1.21, "r²SCAN": 1.12, "RPBE": 1.03}], "agreement": {"margin": 0.05, "all methods": {"on_each_member's_sign": {"agree": 2, "disagree": 0}, "on_each_pair's_order": {"agree": 1, "disagree": 0}}, "HISS against HSE06": {"on_each_member's_sign": {"agree": 2, "disagree": 0}, "on_each_pair's_order": {"agree": 1, "disagree": 0}, "mean_difference": 0.11, "mean_absolute_difference_as_percent_of_the_mean_size": 15.5, "mean_absolute_difference_in_changes_between_members_as_percent_of_their_mean_size": 0.0}, "r²SCAN against HSE06": {"on_each_member's_sign": {"agree": 2, "disagree": 0}, "on_each_pair's_order": {"agree": 1, "disagree": 0}, "mean_difference": -0.015, "mean_absolute_difference_as_percent_of_the_mean_size": 4.9, "mean_absolute_difference_in_changes_between_members_as_percent_of_their_mean_size": 9.0}, "RPBE against HSE06": {"on_each_member's_sign": {"agree": 2, "disagree": 0}, "on_each_pair's_order": {"agree": 1, "disagree": 0}, "mean_difference": -0.09, "mean_absolute_difference_as_percent_of_the_mean_size": 12.7, "mean_absolute_difference_in_changes_between_members_as_percent_of_their_mean_size": 5.1}}}, {"quantity": "the reaction energy, in eV", "methods_and_checks": ["Plane-wave PAW DFT, with waves that fade out about a cutoff of 510 eV and end at 561, the one k-point (¼, ¼, ¼) and 0.01 eV of Gaussian smearing. A learned potential proposed each route, and r²SCAN and HSE06 each relaxed its ends and its elastic band, unless a member's note says otherwise. The other hybrids are single points on HSE06's path, and the other functionals on r²SCAN's. Each member has its own lowest route, so the partner atoms can differ, as well as what the series changes. A route has a start and an end. Each is this route's own local minimum, with the reactants or the products side by side, and their lowest form can lie well under it. Against 10 measured activation energies of H₂'s reaction with dangling bonds and of the H's loss, with zero-point terms, HSE06 was 0.35 eV off on average (16% of their size). That missed our marks, but beat predicting no change between like cases. The others' mean misses were: HISS 0.36 eV (17%), r²SCAN 0.39 eV (18%). At the Si and Ge of a channel, its barriers counted from H₂ in the gas were on average 0.33 eV too low (21%), and its energies to free an H atom 0.48 eV too high (18%). Some of the measured barriers count from H₂ dissolved in the oxide, which could move that first error by 0.1 eV (6%) either way. Those are all in Si, SiGe, SiC or SiO₂, and no other material's, passivant's or step's energy was checked."], "members": [{"member": "a dangling bond on N, backed by two Si, at H134, 1.6 Å into the amorphous Si₃N₄ from interface 1, Si(001) under Si₃N₄", "HSE06": 1.13, "HISS": 1.24, "r²SCAN": 1.09, "RPBE": 0.96}, {"member": "a dangling bond on N, backed by two Si, at H144, 3.0 Å into the amorphous Si₃N₄ from interface 1, Si(001) under Si₃N₄", "HSE06": 0.89, "HISS": 0.94, "r²SCAN": 0.83, "RPBE": 0.82}], "agreement": {"margin": 0.05, "all methods": {"on_each_member's_sign": {"agree": 2, "disagree": 0}, "on_each_pair's_order": {"agree": 1, "disagree": 0}}, "HISS against HSE06": {"on_each_member's_sign": {"agree": 2, "disagree": 0}, "on_each_pair's_order": {"agree": 1, "disagree": 0}, "mean_difference": 0.08, "mean_absolute_difference_as_percent_of_the_mean_size": 7.9, "mean_absolute_difference_in_changes_between_members_as_percent_of_their_mean_size": 25.0}, "r²SCAN against HSE06": {"on_each_member's_sign": {"agree": 2, "disagree": 0}, "on_each_pair's_order": {"agree": 1, "disagree": 0}, "mean_difference": -0.05, "mean_absolute_difference_as_percent_of_the_mean_size": 5.0, "mean_absolute_difference_in_changes_between_members_as_percent_of_their_mean_size": 8.3}, "RPBE against HSE06": {"on_each_member's_sign": {"agree": 2, "disagree": 0}, "on_each_pair's_order": {"agree": 1, "disagree": 0}, "mean_difference": -0.12, "mean_absolute_difference_as_percent_of_the_mean_size": 11.9, "mean_absolute_difference_in_changes_between_members_as_percent_of_their_mean_size": 41.7}}}, {"quantity": "the top's height over the separated reactants, with the site neutral, any molecule in the gas and any carrier at the band edge of Si, in eV", "methods_and_checks": ["Plane-wave PAW DFT, with waves that fade out about a cutoff of 510 eV and end at 561, the one k-point (¼, ¼, ¼) and 0.01 eV of Gaussian smearing. A learned potential proposed each route, and r²SCAN and HSE06 each relaxed its ends and its elastic band, unless a member's note says otherwise. The other hybrids are single points on HSE06's path, and the other functionals on r²SCAN's. Each member has its own lowest route, so the partner atoms can differ, as well as what the series changes. A route has a start and an end. Each is this route's own local minimum, with the reactants or the products side by side, and their lowest form can lie well under it. Against 10 measured activation energies of H₂'s reaction with dangling bonds and of the H's loss, with zero-point terms, HSE06 was 0.35 eV off on average (16% of their size). That missed our marks, but beat predicting no change between like cases. The others' mean misses were: HISS 0.36 eV (17%), r²SCAN 0.39 eV (18%). At the Si and Ge of a channel, its barriers counted from H₂ in the gas were on average 0.33 eV too low (21%), and its energies to free an H atom 0.48 eV too high (18%). Some of the measured barriers count from H₂ dissolved in the oxide, which could move that first error by 0.1 eV (6%) either way. Those are all in Si, SiGe, SiC or SiO₂, and no other material's, passivant's or step's energy was checked."], "members": [{"member": "a dangling bond on N, backed by two Si, at H134, 1.6 Å into the amorphous Si₃N₄ from interface 1, Si(001) under Si₃N₄", "HSE06": 1.45, "HISS": 1.67, "r²SCAN": 1.36, "RPBE": 1.17}, {"member": "a dangling bond on N, backed by two Si, at H144, 3.0 Å into the amorphous Si₃N₄ from interface 1, Si(001) under Si₃N₄", "HSE06": 1.99, "HISS": 2.15, "r²SCAN": 1.95, "RPBE": 1.85}], "agreement": {"margin": 0.05, "all methods": {"on_each_member's_sign": {"agree": 2, "disagree": 0}, "on_each_pair's_order": {"agree": 1, "disagree": 0}}, "HISS against HSE06": {"on_each_member's_sign": {"agree": 2, "disagree": 0}, "on_each_pair's_order": {"agree": 1, "disagree": 0}, "mean_difference": 0.19, "mean_absolute_difference_as_percent_of_the_mean_size": 11.0, "mean_absolute_difference_in_changes_between_members_as_percent_of_their_mean_size": 11.1}, "r²SCAN against HSE06": {"on_each_member's_sign": {"agree": 2, "disagree": 0}, "on_each_pair's_order": {"agree": 1, "disagree": 0}, "mean_difference": -0.065, "mean_absolute_difference_as_percent_of_the_mean_size": 3.8, "mean_absolute_difference_in_changes_between_members_as_percent_of_their_mean_size": 9.3}, "RPBE against HSE06": {"on_each_member's_sign": {"agree": 2, "disagree": 0}, "on_each_pair's_order": {"agree": 1, "disagree": 0}, "mean_difference": -0.21, "mean_absolute_difference_as_percent_of_the_mean_size": 12.2, "mean_absolute_difference_in_changes_between_members_as_percent_of_their_mean_size": 25.9}}}]}